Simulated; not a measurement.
{"formula": "CrCo6Ga5", "space_group": "Cmmm", "property": "Bader charges", "method": {"name": "r²SCAN, with Bader's analysis of the density", "program": "our DFT code", "known_error": "In our tests on over 100 crystals, our DFT code's and VASP's mean charges of an element differed by 0.01 e in the median, and by about 0.3 e at most, in perchlorates, where our DFT code's match a calculation with all the electrons."}, "notes": ["A Bader charge is not an oxidation state: in a salt it's usually smaller, and in an alloy it also counts how the atoms share the space.", "Our own script averages the atoms' charges, and gives any maximum of the density on a bond between two like atoms of a non-metal or metalloid to those atoms.", "Electrons between the atoms, as in an electride, count as an atom's unless the density has a maximum there.", "The remaining notes are on the crystal's structure and ground state.", "r²SCAN puts the magnetic metals Cr, Fe and Co too low in energy beside many of their compounds, so one that has been made can seem unstable, most of all where that element is among its competing phases.", "r²SCAN can give a metal moments that are too large, or that the real one lacks, and can choose the wrong order."], "structure": {"cell": {"a": 4.083, "b": 12.258, "c": 5.586}, "sites": [["Cr", "2a", 0, 0, 0], ["Co", "4l", 0, 0.5, 0.2543], ["Co", "8n", 0, 0.168, 0.2502], ["Ga", "2d", 0, 0, 0.5], ["Ga", "4i", 0, 0.3384, 0], ["Ga", "4j", 0, 0.3336, 0.5]], "relaxed_in": "r²SCAN", "starting_structure": "a calculated one from the Alexandria database"}, "values": {"mean_charges_e": {"Cr": 0.76, "Co": -0.36, "Ga": 0.28}, "mean_basin_volumes_Å3": {"Cr": 10.0, "Co": 12.0, "Ga": 11.5}}, "ground_state": {"method": "r²SCAN", "program": "our DFT code", "energy_above_hull_meV_per_atom": 20, "magnetic_order": "antiferromagnetic"}, "run_times": {"this_property": ["Our DFT code, r²SCAN single point with Bader charges (24 atoms, 288 k-points, spin-polarised): 85 s on 16 vCPUs (AMD EPYC)."]}}